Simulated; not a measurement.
{"material": "amorphous Ga₀.₉Sn₀.₁O₁.₅₅ on 4H-SiC", "family": "amorphous insulators on GaN and silicon carbide", "design": {"channel": "4H-SiC", "host": "Ga", "guest": "Sn", "share": 0.1, "nitrogen": 0}, "what": "one periodic stack of amorphous Ga₀.₉Sn₀.₁O₁.₅₅ and 4H-SiC(0001), with two interfaces", "formula": "Ga40Sn4C120H24O80Si120", "method": "Quenched from the melt with the learned potential PET-MAD, and partly relaxed in r²SCAN with the channel's inner planes held. The barriers use this stack's line-up, HSE06 edges for the channel, and dielectric-dependent PBE0 edges for the vibrating glass. The channel is two mirrored halves, whose backs are capped with hydrogen and face each other across a gap.", "check_against_measurements": {"summary": "Barriers for holes were compared with 18 photoemission values from three groups, mostly of simple oxides on GaN. A change of insulator within one group's values was 0.63 eV off, against 1.03 eV for predicting no change, but among the metal oxides alone it was hardly better than predicting no change. Barriers for electrons failed the same check (1.6 eV off, no better than no change), and oxynitrides, the interface's own dipole and the other properties are unchecked.", "properties": {"barrier for holes": {"bar": "missed, with an error in a change of 0.63 eV, where 0.5 was allowed and predicting no change gives 1.03", "least_change_taken_as_resolved": "0.65 eV"}}, "failed": {"barrier for electrons": "an error in a change of 1.63 eV, against a bar of 0.50 and 1.60 for predicting no change"}}, "known_limit": "Against 12 measured cases on GaN and SiC, ten of this method's conduction edges were within about 0.8 eV, as often high as low. MgO's was about 3 eV too low, and that of an oxide of Al and Ti 1.5 eV too high. So a change in the barrier for electrons between insulators was no better than predicting none.", "caveats": ["By our own rule, a cell is partly crystallised if its cations' strongest Bragg peak is over half a perfect crystal's. Glassy ones have 0.15 to 0.4 of it, and some lie between.", "The hybrid's gaps of these glasses can miss those of real films by about 2 eV either way. Silica's is 9.9 eV against a measured 8.9 (Afanas'ev and Stesmans, 2000), and MgO's barriers on GaN are 2.3 eV for holes and 0.1 for electrons, against a measured 1.2 and 2.8 (Supardan and colleagues, 2019)."], "quench_ps": 14.7, "partly_crystallised": false, "strongest_bragg_peak_of_the_cations": 0.251, "barriers_ev": {"electrons": -1.494, "holes": 2.695}, "r2scan_gap_at_one_k_point_ev": 1.295, "largest_force_left_ev_angstrom": 0.068, "structure_from_learned_potential": {"lattice_angstrom": [[9.228, 5.328, 0.0], [-9.228, 5.328, 0.0], [0.0, 0.0, 45.207]], "sites_fractional": [["Si", 0.0003, 0.501, 0.6064], ["Si", 0.1641, 0.8357, 0.6074], ["Si", 1.0, 0.0048, 0.6061], ["Si", 0.1687, 0.337, 0.6065], ["Si", 0.3304, 0.6678, 0.6061], ["Si", 0.3335, 0.1701, 0.6062], ["Si", 0.5031, 0.5031, 0.6058], ["Si", 0.6619, 0.8331, 0.6082], ["Si", 0.4979, 0.0013, 0.6066], ["Si", 0.6639, 0.3343, 0.6061], ["Si", 0.8327, 0.6666, 0.6061], ["Si", 0.834, 0.1722, 0.6071], ["C", 0.1647, 0.6694, 0.5924], ["C", 0.3322, 0.0019, 0.5929], ["C", 0.1668, 0.169, 0.5923], ["C", 0.3353, 0.5025, 0.5923], ["C", 0.499, 0.8357, 0.5928], ["C", 0.4995, 0.3355, 0.5917], ["C", 0.6676, 0.6703, 0.5928], ["C", 0.8302, 0.0012, 0.5938], ["C", 0.6649, 0.1681, 0.5927], ["C", 0.8315, 0.4999, 0.5925], ["C", 0.9978, 0.8356, 0.5926], ["C", 0.0016, 0.3353, 0.5921], ["Si", 0.1662, 0.6672, 0.5509], ["Si", 0.333, 0.0001, 0.5509], ["Si", 0.1667, 0.1671, 0.5506], ["Si", 0.3335, 0.5002, 0.5507], ["Si", 0.5001, 0.834, 0.5509], ["Si", 0.4998, 0.3337, 0.5504], ["Si", 0.6668, 0.6676, 0.5508], ["Si", 0.8324, 1.0, 0.5513], ["Si", 0.6663, 0.1669, 0.5509], ["Si", 0.8329, 0.4998, 0.5507], ["Si", 0.9996, 0.8336, 0.5508], ["Si", 0.0004, 0.3336, 0.5507], ["C", 0.1667, 0.5, 0.5367], ["C", 0.3333, 0.8333, 0.5367], ["C", 0.1667, 1.0, 0.5367], ["C", 0.3333, 0.3333, 0.5367], ["C", 0.5, 0.6667, 0.5367], ["C", 0.5, 0.1667, 0.5367], ["C", 0.6667, 0.5, 0.5367], ["C", 0.8333, 0.8333, 0.5367], ["C", 0.6667, 1.0, 0.5367], ["C", 0.8333, 0.3333, 0.5367], ["C", 0.0, 0.6667, 0.5367], ["C", 0.0, 0.1667, 0.5367], ["Si", 0.1667, 0.5, 0.4948], ["Si", 0.3333, 0.8333, 0.4948], ["Si", 0.1667, 1.0, 0.4948], ["Si", 0.3333, 0.3333, 0.4948], ["Si", 0.5, 0.6667, 0.4948], ["Si", 0.5, 0.1667, 0.4948], ["Si", 0.6667, 0.5, 0.4948], ["Si", 0.8333, 0.8333, 0.4948], ["Si", 0.6667, 1.0, 0.4948], ["Si", 0.8333, 0.3333, 0.4948], ["Si", 0.0, 0.6667, 0.4948], ["Si", 0.0, 0.1667, 0.4948], ["C", 0.1667, 0.6667, 0.4809], ["C", 0.3333, 0.0, 0.4809], ["C", 0.1667, 0.1667, 0.4809], ["C", 0.3333, 0.5, 0.4809], ["C", 0.5, 0.8333, 0.4809], ["C", 0.5, 0.3333, 0.4809], ["C", 0.6667, 0.6667, 0.4809], ["C", 0.8333, 0.0, 0.4809], ["C", 0.6667, 0.1667, 0.4809], ["C", 0.8333, 0.5, 0.4809], ["C", 0.0, 0.8333, 0.4809], ["C", 0.0, 0.3333, 0.4809], ["Si", 0.1667, 0.6667, 0.4391], ["Si", 0.3333, 0.0, 0.4391], ["Si", 0.1667, 0.1667, 0.4391], ["Si", 0.3333, 0.5, 0.4391], ["Si", 0.5, 0.8333, 0.4391], ["Si", 0.5, 0.3333, 0.4391], ["Si", 0.6667, 0.6667, 0.4391], ["Si", 0.8333, 0.0, 0.4391], ["Si", 0.6667, 0.1667, 0.4391], ["Si", 0.8333, 0.5, 0.4391], ["Si", 0.0, 0.8333, 0.4391], ["Si", 0.0, 0.3333, 0.4391], ["C", 1.0, 0.5, 0.4253], ["C", 0.1667, 0.8333, 0.4253], ["C", 0.0, 0.0, 0.4253], ["C", 0.1667, 0.3333, 0.4253], ["C", 0.3333, 0.6667, 0.4253], ["C", 0.3333, 0.1667, 0.4253], ["C", 0.5, 0.5, 0.4253], ["C", 0.6667, 0.8333, 0.4253], ["C", 0.5, 1.0, 0.4253], ["C", 0.6667, 0.3333, 0.4253], ["C", 0.8333, 0.6667, 0.4253], ["C", 0.8333, 0.1667, 0.4253], ["Si", 1.0, 0.5, 0.3834], ["Si", 0.1667, 0.8333, 0.3834], ["Si", 0.0, 0.0, 0.3834], ["Si", 0.1667, 0.3333, 0.3834], ["Si", 0.3333, 0.6667, 0.3834], ["Si", 0.3333, 0.1667, 0.3834], ["Si", 0.5, 0.5, 0.3834], ["Si", 0.6667, 0.8333, 0.3834], ["Si", 0.5, 1.0, 0.3834], ["Si", 0.6667, 0.3333, 0.3834], ["Si", 0.8333, 0.6667, 0.3834], ["Si", 0.8333, 0.1667, 0.3834], ["C", 0.1667, 0.6667, 0.3695], ["C", 0.3333, 0.0, 0.3695], ["C", 0.1667, 0.1667, 0.3695], ["C", 0.3333, 0.5, 0.3695], ["C", 0.5, 0.8333, 0.3695], ["C", 0.5, 0.3333, 0.3695], ["C", 0.6667, 0.6667, 0.3695], ["C", 0.8333, 0.0, 0.3695], ["C", 0.6667, 0.1667, 0.3695], ["C", 0.8333, 0.5, 0.3695], ["C", 0.0, 0.8333, 0.3695], ["C", 0.0, 0.3333, 0.3695], ["H", 0.1667, 0.6667, 0.3458], ["H", 0.3333, 0.0, 0.3458], ["H", 0.1667, 0.1667, 0.3458], ["H", 0.3333, 0.5, 0.3458], ["H", 0.5, 0.8333, 0.3458], ["H", 0.5, 0.3333, 0.3458], ["H", 0.6667, 0.6667, 0.3458], ["H", 0.8333, 0.0, 0.3458], ["H", 0.6667, 0.1667, 0.3458], ["H", 0.8333, 0.5, 0.3458], ["H", 0.0, 0.8333, 0.3458], ["H", 0.0, 0.3333, 0.3458], ["Si", 0.0016, 0.5043, 0.9987], ["Si", 0.1673, 0.8342, 0.0022], ["Si", 0.9968, 0.0051, 0.0008], ["Si", 0.1677, 0.3364, 0.998], ["Si", 0.3298, 0.6679, 0.998], ["Si", 0.3273, 0.1617, 0.999], ["Si", 0.4984, 0.4995, 0.9999], ["Si", 0.6665, 0.8332, 0.9999], ["Si", 0.5008, 0.0043, 0.0011], ["Si", 0.6668, 0.3337, 0.9984], ["Si", 0.8353, 0.6689, 0.0015], ["Si", 0.8296, 0.169, 0.9998], ["C", 0.1665, 0.6682, 0.0145], ["C", 0.3326, 0.9998, 0.0149], ["C", 0.1649, 0.1688, 0.0136], ["C", 0.333, 0.5026, 0.0131], ["C", 0.5001, 0.834, 0.0127], ["C", 0.4974, 0.3312, 0.0126], ["C", 0.6669, 0.6676, 0.0139], ["C", 0.8297, 0.0016, 0.014], ["C", 0.6664, 0.1697, 0.0146], ["C", 0.8326, 0.5011, 0.0134], ["C", 0.0005, 0.8371, 0.0143], ["C", 0.9992, 0.3348, 0.0126], ["Si", 0.1668, 0.6665, 0.0557], ["Si", 0.3334, 0.0002, 0.0561], ["Si", 0.1667, 0.1676, 0.0553], ["Si", 0.3328, 0.5003, 0.055], ["Si", 0.4998, 0.833, 0.0551], ["Si", 0.4994, 0.3326, 0.0549], ["Si", 0.6664, 0.6667, 0.0558], ["Si", 0.8325, 0.0005, 0.0557], ["Si", 0.6669, 0.1676, 0.0558], ["Si", 0.8331, 0.4997, 0.0553], ["Si", 0.0003, 0.834, 0.0561], ["Si", 0.0001, 0.3337, 0.0548], ["C", 0.1667, 0.5, 0.0695], ["C", 0.3333, 0.8333, 0.0695], ["C", 0.1667, 1.0, 0.0695], ["C", 0.3333, 0.3333, 0.0695], ["C", 0.5, 0.6667, 0.0695], ["C", 0.5, 0.1667, 0.0695], ["C", 0.6667, 0.5, 0.0695], ["C", 0.8333, 0.8333, 0.0695], ["C", 0.6667, 1.0, 0.0695], ["C", 0.8333, 0.3333, 0.0695], ["C", 0.0, 0.6667, 0.0695], ["C", 0.0, 0.1667, 0.0695], ["Si", 0.1667, 0.5, 0.1114], ["Si", 0.3333, 0.8333, 0.1114], ["Si", 0.1667, 1.0, 0.1114], ["Si", 0.3333, 0.3333, 0.1114], ["Si", 0.5, 0.6667, 0.1114], ["Si", 0.5, 0.1667, 0.1114], ["Si", 0.6667, 0.5, 0.1114], ["Si", 0.8333, 0.8333, 0.1114], ["Si", 0.6667, 1.0, 0.1114], ["Si", 0.8333, 0.3333, 0.1114], ["Si", 0.0, 0.6667, 0.1114], ["Si", 0.0, 0.1667, 0.1114], ["C", 0.1667, 0.6667, 0.1253], ["C", 0.3333, 0.0, 0.1253], ["C", 0.1667, 0.1667, 0.1253], ["C", 0.3333, 0.5, 0.1253], ["C", 0.5, 0.8333, 0.1253], ["C", 0.5, 0.3333, 0.1253], ["C", 0.6667, 0.6667, 0.1253], ["C", 0.8333, 0.0, 0.1253], ["C", 0.6667, 0.1667, 0.1253], ["C", 0.8333, 0.5, 0.1253], ["C", 0.0, 0.8333, 0.1253], ["C", 0.0, 0.3333, 0.1253], ["Si", 0.1667, 0.6667, 0.1671], ["Si", 0.3333, 0.0, 0.1671], ["Si", 0.1667, 0.1667, 0.1671], ["Si", 0.3333, 0.5, 0.1671], ["Si", 0.5, 0.8333, 0.1671], ["Si", 0.5, 0.3333, 0.1671], ["Si", 0.6667, 0.6667, 0.1671], ["Si", 0.8333, 0.0, 0.1671], ["Si", 0.6667, 0.1667, 0.1671], ["Si", 0.8333, 0.5, 0.1671], ["Si", 0.0, 0.8333, 0.1671], ["Si", 0.0, 0.3333, 0.1671], ["C", 1.0, 0.5, 0.1809], ["C", 0.1667, 0.8333, 0.1809], ["C", 0.0, 0.0, 0.1809], ["C", 0.1667, 0.3333, 0.1809], ["C", 0.3333, 0.6667, 0.1809], ["C", 0.3333, 0.1667, 0.1809], ["C", 0.5, 0.5, 0.1809], ["C", 0.6667, 0.8333, 0.1809], ["C", 0.5, 1.0, 0.1809], ["C", 0.6667, 0.3333, 0.1809], ["C", 0.8333, 0.6667, 0.1809], ["C", 0.8333, 0.1667, 0.1809], ["Si", 1.0, 0.5, 0.2228], ["Si", 0.1667, 0.8333, 0.2228], ["Si", 0.0, 0.0, 0.2228], ["Si", 0.1667, 0.3333, 0.2228], ["Si", 0.3333, 0.6667, 0.2228], ["Si", 0.3333, 0.1667, 0.2228], ["Si", 0.5, 0.5, 0.2228], ["Si", 0.6667, 0.8333, 0.2228], ["Si", 0.5, 1.0, 0.2228], ["Si", 0.6667, 0.3333, 0.2228], ["Si", 0.8333, 0.6667, 0.2228], ["Si", 0.8333, 0.1667, 0.2228], ["C", 0.1667, 0.6667, 0.2367], ["C", 0.3333, 0.0, 0.2367], ["C", 0.1667, 0.1667, 0.2367], ["C", 0.3333, 0.5, 0.2367], ["C", 0.5, 0.8333, 0.2367], ["C", 0.5, 0.3333, 0.2367], ["C", 0.6667, 0.6667, 0.2367], ["C", 0.8333, 0.0, 0.2367], ["C", 0.6667, 0.1667, 0.2367], ["C", 0.8333, 0.5, 0.2367], ["C", 0.0, 0.8333, 0.2367], ["C", 0.0, 0.3333, 0.2367], ["H", 0.1667, 0.6667, 0.2604], ["H", 0.3333, 0.0, 0.2604], ["H", 0.1667, 0.1667, 0.2604], ["H", 0.3333, 0.5, 0.2604], ["H", 0.5, 0.8333, 0.2604], ["H", 0.5, 0.3333, 0.2604], ["H", 0.6667, 0.6667, 0.2604], ["H", 0.8333, 0.0, 0.2604], ["H", 0.6667, 0.1667, 0.2604], ["H", 0.8333, 0.5, 0.2604], ["H", 0.0, 0.8333, 0.2604], ["H", 0.0, 0.3333, 0.2604], ["O", 0.0268, 0.8892, 0.9094], ["Ga", 0.1619, 0.6414, 0.938], ["O", 0.4908, 0.3248, 0.6898], ["O", 0.8604, 0.6046, 0.7458], ["Ga", 0.8132, 0.9023, 0.8331], ["Ga", 0.4817, 0.833, 0.809], ["O", 0.7108, 0.7752, 0.7519], ["O", 0.8867, 0.2731, 0.8021], ["O", 0.4713, 0.1572, 0.9178], ["O", 0.3962, 0.5448, 0.6873], ["O", 0.6387, 0.7951, 0.8123], ["Ga", 0.493, 0.1358, 0.8353], ["O", 0.9373, 0.217, 0.6945], ["Ga", 0.4904, 0.283, 0.7811], ["Ga", 0.2169, 0.8423, 0.7068], ["O", 0.1946, 0.2819, 0.8032], ["O", 0.6517, 0.3304, 0.6429], ["O", 0.7975, 0.2842, 0.9003], ["Sn", 0.9703, 0.4667, 0.8869], ["O", 0.3057, 0.1313, 0.9638], ["Ga", 0.2625, 0.2121, 0.8356], ["O", 0.8587, 0.5552, 0.8625], ["O", 0.629, 0.0136, 0.9173], ["O", 0.3186, 0.6739, 0.9626], ["O", 0.5487, 0.0334, 0.807], ["Ga", 0.2485, 0.6608, 0.7647], ["O", 0.0948, 0.1754, 0.8544], ["Ga", 0.6675, 0.6483, 0.9457], ["Ga", 0.3284, 0.2005, 0.7147], ["Ga", 0.6152, 0.8801, 0.7413], ["Ga", 0.0169, 0.1155, 0.6781], ["O", 0.0054, 0.0051, 0.6428], ["O", 0.7104, 0.0737, 0.7492], ["O", 0.8437, 0.6881, 0.9642], ["O", 0.0078, 0.6383, 0.9103], ["O", 0.8081, 0.1542, 0.9634], ["O", 0.0291, 0.881, 0.7599], ["Ga", 0.5825, 0.6858, 0.6752], ["Ga", 0.9682, 0.5472, 0.719], ["Ga", 0.0252, 0.0438, 0.8879], ["O", 0.9437, 0.9271, 0.6934], ["O", 0.954, 0.0243, 0.8052], ["O", 0.8379, 0.1836, 0.6426], ["Ga", 0.0515, 0.3257, 0.7292], ["Ga", 0.6525, 0.192, 0.9361], ["Ga", 0.314, 0.4509, 0.783], ["O", 0.8094, 0.4155, 0.6922], ["O", 0.5366, 0.7575, 0.8858], ["O", 0.1174, 0.6728, 0.7957], ["O", 0.1495, 0.4903, 0.9113], ["O", 0.3086, 0.0342, 0.6987], ["O", 0.4501, 0.8004, 0.7659], ["O", 0.1797, 0.3389, 0.6426], ["O", 0.1883, 0.1878, 0.9098], ["Ga", 0.923, 0.3473, 0.6682], ["Ga", 0.5389, 0.9365, 0.6776], ["O", 0.1506, 0.7098, 0.7385], ["O", 0.0158, 0.736, 0.6966], ["Ga", 0.8992, 0.7148, 0.8881], ["O", 0.5732, 0.5366, 0.8474], ["O", 0.1626, 0.8385, 0.9644], ["O", 0.3387, 0.134, 0.8079], ["O", 0.3901, 0.2062, 0.8619], ["Ga", 0.9739, 0.6993, 0.7792], ["Ga", 0.9738, 0.1995, 0.8245], ["O", 0.5018, 0.02, 0.9652], ["Ga", 0.7471, 0.1044, 0.8827], ["Ga", 0.4815, 0.1643, 0.667], ["Ga", 0.711, 0.1715, 0.7848], ["Ga", 0.1848, 0.6186, 0.8292], ["O", 0.9994, 0.4987, 0.6419], ["O", 0.4095, 0.4378, 0.9058], ["O", 0.4929, 0.0098, 0.6436], ["O", 0.0355, 0.1586, 0.7436], ["O", 0.6782, 0.3328, 0.9626], ["O", 0.806, 0.0646, 0.8475], ["Ga", 0.6979, 0.4808, 0.6714], ["Ga", 0.3455, 0.0014, 0.9432], ["O", 0.2058, 0.2382, 0.6928], ["Sn", 0.1117, 0.0905, 0.7739], ["O", 0.8335, 0.6633, 0.643], ["O", 0.6774, 0.8257, 0.9619], ["O", 0.1743, 0.3377, 0.9627], ["O", 0.351, 0.7988, 0.6924], ["Ga", 0.6562, 0.664, 0.7867], ["O", 0.5547, 0.0614, 0.8663], ["O", 0.5993, 0.1217, 0.6936], ["O", 0.0682, 0.4587, 0.8501], ["O", 0.5119, 0.5099, 0.9639], ["O", 0.0116, 0.5215, 0.9636], ["O", 0.6185, 0.8504, 0.7008], ["O", 0.7059, 0.6334, 0.6941], ["O", 0.2957, 0.8404, 0.9167], ["Ga", 0.0104, 0.8562, 0.9483], ["O", 0.3207, 0.6067, 0.8041], ["O", 0.7138, 0.6501, 0.9072], ["O", 0.3443, 0.7933, 0.8433], ["O", 0.9755, 0.9938, 0.9644], ["O", 0.9071, 0.3682, 0.7401], ["O", 0.9062, 0.8614, 0.8619], ["Ga", 0.7194, 0.2318, 0.725], ["O", 0.0942, 0.4926, 0.6966], ["Ga", 0.9911, 0.8281, 0.6617], ["Ga", 0.3825, 0.2493, 0.9015], ["Ga", 0.7805, 0.0003, 0.9402], ["Sn", 0.4395, 0.869, 0.886], ["O", 0.8078, 0.6484, 0.804], ["Ga", 0.2664, 0.6075, 0.678], ["Sn", 0.8651, 0.7743, 0.7243], ["O", 0.5175, 0.5045, 0.6425], ["O", 0.3217, 0.2107, 0.7548], ["O", 0.6215, 0.2543, 0.7595], ["O", 0.4997, 0.4752, 0.7815], ["O", 0.6445, 0.8251, 0.6447], ["O", 0.3454, 0.1862, 0.6424], ["Ga", 0.7138, 0.501, 0.8347], ["Ga", 0.3458, 0.3675, 0.665], ["O", 0.3335, 0.6725, 0.6412], ["Ga", 0.5452, 0.5934, 0.8828], ["Ga", 0.2193, 0.3693, 0.9239], ["O", 0.152, 0.8421, 0.6431], ["O", 0.6194, 0.3188, 0.817], ["O", 0.8806, 0.0627, 0.9056], ["O", 0.2185, 0.4776, 0.7518]]}, "structure_after_r2scan": {"lattice_angstrom": [[9.228, 5.328, 0.0], [-9.228, 5.328, 0.0], [0.0, 0.0, 45.207]], "sites_fractional": [["Si", 0.0006, 0.4986, 0.6064], ["Si", 0.165, 0.8335, 0.6071], ["Si", 0.9999, 0.0021, 0.6061], ["Si", 0.1689, 0.3345, 0.6065], ["Si", 0.3304, 0.665, 0.6058], ["Si", 0.3339, 0.1679, 0.6061], ["Si", 0.5034, 0.501, 0.6057], ["Si", 0.6613, 0.8314, 0.6082], ["Si", 0.498, 0.9991, 0.6061], ["Si", 0.6641, 0.3318, 0.6058], ["Si", 0.8329, 0.6645, 0.606], ["Si", 0.8337, 0.1694, 0.6067], ["C", 0.1649, 0.6672, 0.5925], ["C", 0.3324, 0.0001, 0.5929], ["C", 0.1667, 0.1667, 0.5925], ["C", 0.3354, 0.5002, 0.5923], ["C", 0.4987, 0.8334, 0.5928], ["C", 0.4998, 0.3337, 0.5917], ["C", 0.6678, 0.6688, 0.5931], ["C", 0.8303, 0.9989, 0.5939], ["C", 0.6651, 0.1659, 0.5926], ["C", 0.8321, 0.4982, 0.5927], ["C", 0.9983, 0.8336, 0.5927], ["C", 0.0017, 0.3333, 0.5922], ["Si", 0.1662, 0.6668, 0.5508], ["Si", 0.3331, 0.9998, 0.5508], ["Si", 0.1667, 0.1667, 0.5506], ["Si", 0.3335, 0.4997, 0.5506], ["Si", 0.5001, 0.8336, 0.5508], ["Si", 0.4998, 0.3333, 0.5503], ["Si", 0.6669, 0.6674, 0.5508], ["Si", 0.8323, 0.9994, 0.5512], ["Si", 0.6663, 0.1666, 0.5507], ["Si", 0.833, 0.4995, 0.5507], ["Si", 0.9996, 0.8332, 0.5507], ["Si", 0.0006, 0.3334, 0.5507], ["C", 0.1667, 0.5, 0.5367], ["C", 0.3333, 0.8333, 0.5367], ["C", 0.1667, 1.0, 0.5367], ["C", 0.3333, 0.3333, 0.5367], ["C", 0.5, 0.6667, 0.5367], ["C", 0.5, 0.1667, 0.5367], ["C", 0.6667, 0.5, 0.5367], ["C", 0.8333, 0.8333, 0.5367], ["C", 0.6667, 1.0, 0.5367], ["C", 0.8333, 0.3333, 0.5367], ["C", 0.0, 0.6667, 0.5367], ["C", 0.0, 0.1667, 0.5367], ["Si", 0.1667, 0.5, 0.4948], ["Si", 0.3333, 0.8333, 0.4948], ["Si", 0.1667, 1.0, 0.4948], ["Si", 0.3333, 0.3333, 0.4948], ["Si", 0.5, 0.6667, 0.4948], ["Si", 0.5, 0.1667, 0.4948], ["Si", 0.6667, 0.5, 0.4948], ["Si", 0.8333, 0.8333, 0.4948], ["Si", 0.6667, 1.0, 0.4948], ["Si", 0.8333, 0.3333, 0.4948], ["Si", 0.0, 0.6667, 0.4948], ["Si", 0.0, 0.1667, 0.4948], ["C", 0.1667, 0.6667, 0.4809], ["C", 0.3333, 0.0, 0.4809], ["C", 0.1667, 0.1667, 0.4809], ["C", 0.3333, 0.5, 0.4809], ["C", 0.5, 0.8333, 0.4809], ["C", 0.5, 0.3333, 0.4809], ["C", 0.6667, 0.6667, 0.4809], ["C", 0.8333, 0.0, 0.4809], ["C", 0.6667, 0.1667, 0.4809], ["C", 0.8333, 0.5, 0.4809], ["C", 0.0, 0.8333, 0.4809], ["C", 0.0, 0.3333, 0.4809], ["Si", 0.1667, 0.6667, 0.4391], ["Si", 0.3333, 0.0, 0.4391], ["Si", 0.1667, 0.1667, 0.4391], ["Si", 0.3333, 0.5, 0.4391], ["Si", 0.5, 0.8333, 0.4391], ["Si", 0.5, 0.3333, 0.4391], ["Si", 0.6667, 0.6667, 0.4391], ["Si", 0.8333, 0.0, 0.4391], ["Si", 0.6667, 0.1667, 0.4391], ["Si", 0.8333, 0.5, 0.4391], ["Si", 0.0, 0.8333, 0.4391], ["Si", 0.0, 0.3333, 0.4391], ["C", 1.0, 0.5, 0.4253], ["C", 0.1667, 0.8333, 0.4253], ["C", 0.0, 0.0, 0.4253], ["C", 0.1667, 0.3333, 0.4253], ["C", 0.3333, 0.6667, 0.4253], ["C", 0.3333, 0.1667, 0.4253], ["C", 0.5, 0.5, 0.4253], ["C", 0.6667, 0.8333, 0.4253], ["C", 0.5, 1.0, 0.4253], ["C", 0.6667, 0.3333, 0.4253], ["C", 0.8333, 0.6667, 0.4253], ["C", 0.8333, 0.1667, 0.4253], ["Si", 1.0, 0.5, 0.3834], ["Si", 0.1667, 0.8333, 0.3834], ["Si", 0.0, 0.0, 0.3834], ["Si", 0.1667, 0.3333, 0.3834], ["Si", 0.3333, 0.6667, 0.3834], ["Si", 0.3333, 0.1667, 0.3834], ["Si", 0.5, 0.5, 0.3834], ["Si", 0.6667, 0.8333, 0.3834], ["Si", 0.5, 1.0, 0.3834], ["Si", 0.6667, 0.3333, 0.3834], ["Si", 0.8333, 0.6667, 0.3834], ["Si", 0.8333, 0.1667, 0.3834], ["C", 0.1667, 0.6667, 0.3695], ["C", 0.3333, 0.0, 0.3695], ["C", 0.1667, 0.1667, 0.3695], ["C", 0.3333, 0.5, 0.3695], ["C", 0.5, 0.8333, 0.3695], ["C", 0.5, 0.3333, 0.3695], ["C", 0.6667, 0.6667, 0.3695], ["C", 0.8333, 0.0, 0.3695], ["C", 0.6667, 0.1667, 0.3695], ["C", 0.8333, 0.5, 0.3695], ["C", 0.0, 0.8333, 0.3695], ["C", 0.0, 0.3333, 0.3695], ["H", 0.1667, 0.6667, 0.3458], ["H", 0.3333, 0.0, 0.3458], ["H", 0.1667, 0.1667, 0.3458], ["H", 0.3333, 0.5, 0.3458], ["H", 0.5, 0.8333, 0.3458], ["H", 0.5, 0.3333, 0.3458], ["H", 0.6667, 0.6667, 0.3458], ["H", 0.8333, 0.0, 0.3458], ["H", 0.6667, 0.1667, 0.3458], ["H", 0.8333, 0.5, 0.3458], ["H", 0.0, 0.8333, 0.3458], ["H", 0.0, 0.3333, 0.3458], ["Si", 0.0025, 0.5019, 0.9986], ["Si", 0.1691, 0.8322, 0.0023], ["Si", 0.9978, 0.0035, 0.0009], ["Si", 0.1695, 0.3342, 0.998], ["Si", 0.3313, 0.6658, 0.9984], ["Si", 0.3288, 0.1596, 0.9988], ["Si", 0.4993, 0.4975, 0.9997], ["Si", 0.667, 0.8304, 0.0], ["Si", 0.5021, 0.0014, 0.0013], ["Si", 0.6675, 0.3313, 0.9983], ["Si", 0.8363, 0.6664, 0.0016], ["Si", 0.8307, 0.167, 1.0], ["C", 0.1673, 0.6661, 0.0144], ["C", 0.3341, 0.9981, 0.0148], ["C", 0.1663, 0.1669, 0.0134], ["C", 0.3341, 0.5006, 0.013], ["C", 0.501, 0.8319, 0.0127], ["C", 0.4982, 0.3295, 0.0123], ["C", 0.6677, 0.6653, 0.0138], ["C", 0.8307, 0.9997, 0.0138], ["C", 0.6674, 0.1677, 0.0145], ["C", 0.8336, 0.4989, 0.0132], ["C", 0.0018, 0.8357, 0.014], ["C", 0.0005, 0.3328, 0.0123], ["Si", 0.1669, 0.6662, 0.0557], ["Si", 0.3336, 0.9998, 0.0561], ["Si", 0.1668, 0.1672, 0.0553], ["Si", 0.3331, 0.4999, 0.055], ["Si", 0.5001, 0.8326, 0.0553], ["Si", 0.4994, 0.3322, 0.0548], ["Si", 0.6664, 0.6662, 0.0558], ["Si", 0.8326, 0.0002, 0.0558], ["Si", 0.667, 0.1673, 0.0558], ["Si", 0.8331, 0.4992, 0.0553], ["Si", 0.0005, 0.8339, 0.056], ["Si", 0.0002, 0.3333, 0.0548], ["C", 0.1667, 0.5, 0.0695], ["C", 0.3333, 0.8333, 0.0695], ["C", 0.1667, 1.0, 0.0695], ["C", 0.3333, 0.3333, 0.0695], ["C", 0.5, 0.6667, 0.0695], ["C", 0.5, 0.1667, 0.0695], ["C", 0.6667, 0.5, 0.0695], ["C", 0.8333, 0.8333, 0.0695], ["C", 0.6667, 1.0, 0.0695], ["C", 0.8333, 0.3333, 0.0695], ["C", 0.0, 0.6667, 0.0695], ["C", 0.0, 0.1667, 0.0695], ["Si", 0.1667, 0.5, 0.1114], ["Si", 0.3333, 0.8333, 0.1114], ["Si", 0.1667, 1.0, 0.1114], ["Si", 0.3333, 0.3333, 0.1114], ["Si", 0.5, 0.6667, 0.1114], ["Si", 0.5, 0.1667, 0.1114], ["Si", 0.6667, 0.5, 0.1114], ["Si", 0.8333, 0.8333, 0.1114], ["Si", 0.6667, 1.0, 0.1114], ["Si", 0.8333, 0.3333, 0.1114], ["Si", 0.0, 0.6667, 0.1114], ["Si", 0.0, 0.1667, 0.1114], ["C", 0.1667, 0.6667, 0.1253], ["C", 0.3333, 0.0, 0.1253], ["C", 0.1667, 0.1667, 0.1253], ["C", 0.3333, 0.5, 0.1253], ["C", 0.5, 0.8333, 0.1253], ["C", 0.5, 0.3333, 0.1253], ["C", 0.6667, 0.6667, 0.1253], ["C", 0.8333, 0.0, 0.1253], ["C", 0.6667, 0.1667, 0.1253], ["C", 0.8333, 0.5, 0.1253], ["C", 0.0, 0.8333, 0.1253], ["C", 0.0, 0.3333, 0.1253], ["Si", 0.1667, 0.6667, 0.1671], ["Si", 0.3333, 0.0, 0.1671], ["Si", 0.1667, 0.1667, 0.1671], ["Si", 0.3333, 0.5, 0.1671], ["Si", 0.5, 0.8333, 0.1671], ["Si", 0.5, 0.3333, 0.1671], ["Si", 0.6667, 0.6667, 0.1671], ["Si", 0.8333, 0.0, 0.1671], ["Si", 0.6667, 0.1667, 0.1671], ["Si", 0.8333, 0.5, 0.1671], ["Si", 0.0, 0.8333, 0.1671], ["Si", 0.0, 0.3333, 0.1671], ["C", 1.0, 0.5, 0.1809], ["C", 0.1667, 0.8333, 0.1809], ["C", 0.0, 0.0, 0.1809], ["C", 0.1667, 0.3333, 0.1809], ["C", 0.3333, 0.6667, 0.1809], ["C", 0.3333, 0.1667, 0.1809], ["C", 0.5, 0.5, 0.1809], ["C", 0.6667, 0.8333, 0.1809], ["C", 0.5, 1.0, 0.1809], ["C", 0.6667, 0.3333, 0.1809], ["C", 0.8333, 0.6667, 0.1809], ["C", 0.8333, 0.1667, 0.1809], ["Si", 1.0, 0.5, 0.2228], ["Si", 0.1667, 0.8333, 0.2228], ["Si", 0.0, 0.0, 0.2228], ["Si", 0.1667, 0.3333, 0.2228], ["Si", 0.3333, 0.6667, 0.2228], ["Si", 0.3333, 0.1667, 0.2228], ["Si", 0.5, 0.5, 0.2228], ["Si", 0.6667, 0.8333, 0.2228], ["Si", 0.5, 1.0, 0.2228], ["Si", 0.6667, 0.3333, 0.2228], ["Si", 0.8333, 0.6667, 0.2228], ["Si", 0.8333, 0.1667, 0.2228], ["C", 0.1667, 0.6667, 0.2367], ["C", 0.3333, 0.0, 0.2367], ["C", 0.1667, 0.1667, 0.2367], ["C", 0.3333, 0.5, 0.2367], ["C", 0.5, 0.8333, 0.2367], ["C", 0.5, 0.3333, 0.2367], ["C", 0.6667, 0.6667, 0.2367], ["C", 0.8333, 0.0, 0.2367], ["C", 0.6667, 0.1667, 0.2367], ["C", 0.8333, 0.5, 0.2367], ["C", 0.0, 0.8333, 0.2367], ["C", 0.0, 0.3333, 0.2367], ["H", 0.1667, 0.6667, 0.2604], ["H", 0.3333, 0.0, 0.2604], ["H", 0.1667, 0.1667, 0.2604], ["H", 0.3333, 0.5, 0.2604], ["H", 0.5, 0.8333, 0.2604], ["H", 0.5, 0.3333, 0.2604], ["H", 0.6667, 0.6667, 0.2604], ["H", 0.8333, 0.0, 0.2604], ["H", 0.6667, 0.1667, 0.2604], ["H", 0.8333, 0.5, 0.2604], ["H", 0.0, 0.8333, 0.2604], ["H", 0.0, 0.3333, 0.2604], ["O", 0.0337, 0.8824, 0.9101], ["Ga", 0.1662, 0.6336, 0.9384], ["O", 0.4945, 0.3147, 0.69], ["O", 0.8659, 0.5931, 0.7455], ["Ga", 0.8198, 0.8896, 0.8336], ["Ga", 0.491, 0.8238, 0.8093], ["O", 0.7146, 0.7616, 0.7521], ["O", 0.8992, 0.2597, 0.8014], ["O", 0.477, 0.1473, 0.9178], ["O", 0.3969, 0.534, 0.6873], ["O", 0.6474, 0.7847, 0.8121], ["Ga", 0.5075, 0.1284, 0.8354], ["O", 0.94, 0.2073, 0.6939], ["Ga", 0.4977, 0.2694, 0.781], ["Ga", 0.2215, 0.8315, 0.7064], ["O", 0.2029, 0.266, 0.8027], ["O", 0.6526, 0.3247, 0.6427], ["O", 0.8082, 0.2764, 0.8993], ["Sn", 0.9802, 0.4583, 0.8868], ["O", 0.3078, 0.1262, 0.9635], ["Ga", 0.2726, 0.1981, 0.8352], ["O", 0.8684, 0.5473, 0.8628], ["O", 0.6377, 0.0044, 0.9174], ["O", 0.3227, 0.671, 0.9627], ["O", 0.5634, 0.0242, 0.8072], ["Ga", 0.2549, 0.6483, 0.7643], ["O", 0.1057, 0.1627, 0.854], ["Ga", 0.6709, 0.6455, 0.9459], ["Ga", 0.3324, 0.1905, 0.7144], ["Ga", 0.6183, 0.8664, 0.7411], ["Ga", 0.0194, 0.1049, 0.6782], ["O", 0.0046, 0.9979, 0.6431], ["O", 0.7166, 0.0603, 0.7489], ["O", 0.8466, 0.6851, 0.9641], ["O", 0.019, 0.6317, 0.9097], ["O", 0.809, 0.1498, 0.9632], ["O", 0.0325, 0.869, 0.7596], ["Ga", 0.5828, 0.674, 0.6746], ["Ga", 0.9718, 0.5352, 0.7185], ["Ga", 0.0352, 0.0366, 0.8883], ["O", 0.9485, 0.9173, 0.694], ["O", 0.9604, 0.0104, 0.8052], ["O", 0.8356, 0.1767, 0.6423], ["Ga", 0.0582, 0.3182, 0.7279], ["Ga", 0.6535, 0.1773, 0.9382], ["Ga", 0.3197, 0.4361, 0.7824], ["O", 0.8135, 0.4068, 0.6919], ["O", 0.5448, 0.7493, 0.8833], ["O", 0.1242, 0.6599, 0.7953], ["O", 0.1589, 0.4839, 0.9115], ["O", 0.3113, 0.0238, 0.6987], ["O", 0.4552, 0.7902, 0.7662], ["O", 0.1808, 0.3345, 0.6428], ["O", 0.1982, 0.1831, 0.9097], ["Ga", 0.9243, 0.338, 0.6673], ["Ga", 0.5463, 0.9252, 0.6757], ["O", 0.1563, 0.6979, 0.7382], ["O", 0.0193, 0.7245, 0.6963], ["Ga", 0.9085, 0.7072, 0.8887], ["O", 0.5875, 0.5304, 0.8471], ["O", 0.1656, 0.8353, 0.9643], ["O", 0.3562, 0.1237, 0.8084], ["O", 0.4015, 0.1996, 0.862], ["Ga", 0.9821, 0.6875, 0.7785], ["Ga", 0.9824, 0.1858, 0.8248], ["O", 0.5035, 0.0136, 0.9651], ["Ga", 0.7568, 0.0957, 0.8833], ["Ga", 0.4852, 0.1555, 0.6666], ["Ga", 0.7225, 0.1614, 0.7844], ["Ga", 0.195, 0.6077, 0.8289], ["O", 0.0013, 0.4936, 0.6422], ["O", 0.4197, 0.432, 0.9053], ["O", 0.4931, 0.0037, 0.6433], ["O", 0.0379, 0.1499, 0.7431], ["O", 0.678, 0.3262, 0.9624], ["O", 0.8158, 0.0536, 0.848], ["Ga", 0.7015, 0.472, 0.6713], ["Ga", 0.3465, 0.9946, 0.9434], ["O", 0.2082, 0.2283, 0.693], ["Sn", 0.111, 0.0775, 0.7728], ["O", 0.8348, 0.6594, 0.6431], ["O", 0.6802, 0.8221, 0.9619], ["O", 0.1772, 0.3327, 0.9625], ["O", 0.3565, 0.7902, 0.6919], ["Ga", 0.6624, 0.6506, 0.7871], ["O", 0.564, 0.0512, 0.8662], ["O", 0.6038, 0.1097, 0.6932], ["O", 0.0766, 0.4488, 0.8499], ["O", 0.513, 0.5079, 0.9636], ["O", 0.0136, 0.5176, 0.9634], ["O", 0.6202, 0.8374, 0.701], ["O", 0.7068, 0.6225, 0.6941], ["O", 0.3024, 0.8339, 0.9163], ["Ga", 0.0131, 0.8531, 0.9491], ["O", 0.3265, 0.5902, 0.8038], ["O", 0.7225, 0.6465, 0.9075], ["O", 0.3537, 0.783, 0.8429], ["O", 0.9757, 0.9917, 0.964], ["O", 0.9109, 0.3558, 0.7397], ["O", 0.9173, 0.852, 0.8618], ["Ga", 0.7238, 0.2163, 0.7246], ["O", 0.0987, 0.4818, 0.6966], ["Ga", 0.9941, 0.8202, 0.6616], ["Ga", 0.3923, 0.2429, 0.9014], ["Ga", 0.7977, 0.9983, 0.9415], ["Sn", 0.4498, 0.862, 0.8869], ["O", 0.8165, 0.6368, 0.8035], ["Ga", 0.2694, 0.5985, 0.6775], ["Sn", 0.8669, 0.7604, 0.7239], ["O", 0.5195, 0.5005, 0.6426], ["O", 0.3244, 0.195, 0.7548], ["O", 0.6285, 0.2412, 0.7595], ["O", 0.5063, 0.4612, 0.7813], ["O", 0.6404, 0.8221, 0.6453], ["O", 0.3474, 0.1825, 0.6426], ["Ga", 0.7263, 0.4917, 0.8347], ["Ga", 0.3463, 0.3573, 0.6644], ["O", 0.3343, 0.6661, 0.6411], ["Ga", 0.557, 0.5866, 0.8825], ["Ga", 0.2315, 0.3652, 0.9244], ["O", 0.1551, 0.8387, 0.643], ["O", 0.6344, 0.3103, 0.8171], ["O", 0.8903, 0.0549, 0.9059], ["O", 0.2247, 0.4651, 0.7514]]}, "definitions": "The barrier for holes is the channel's valence edge less the insulator's, and that for electrons is the insulator's conduction edge less the channel's. By our own rule, the glass's valence edge passes over one filled level for every 20 anions, which in oxides usually puts it 0.2 to 0.7 eV under the highest, and with nitrogen can put it further. Its conduction edge passes over up to as many empty levels that are spread over fewer than ten atoms.", "run_times": ["r²SCAN and HSE06 on the channel's crystal (8 atoms): 8 s on 16 vCPUs (Intel Xeon).", "melt, quench and vibrations of the glass with PET-MAD, 6 runs (125 atoms): 1,411 to 2,891 s each on 4 vCPUs (AMD EPYC, Intel Xeon).", "r²SCAN relaxation of the glass in the DFT code, 6 runs (125 atoms): 175 to 700 s each on 16 vCPUs (Intel Xeon).", "levels of the glass in the DFT code, once with HSE06 and twice with dielectric-dependent PBE0, 6 runs (125 atoms): 685 to 1,066 s each on 16 vCPUs (Intel Xeon).", "melt and quench of the insulator on the channel with PET-MAD, 10 runs (292 atoms): 824 to 1,701 s each on 16 vCPUs (AMD EPYC, Intel Xeon).", "r²SCAN relaxation of the stack in the DFT code, 10 runs (388 atoms): 223 to 685 s each on 16 vCPUs (Intel Xeon)."]}